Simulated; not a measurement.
{"pair": "Mg–Bi", "atomic_numbers": [12, 83], "series": ["Short-range repulsion between Mg and another atom", "Short-range repulsion between Bi and another atom"], "about": "The energy of two neutral atoms as they're pushed together, over that of the separate atoms in the same method. It sets how an ion scatters and slows in plasma etching, sputtering and implantation. Each value is that of the lowest electronic state found with the nuclei at rest. A real collision can be too fast to stay in that state, and can eject electrons, and in a solid the neighbours change the last few eV.", "method": "All-electron calculations in PySCF, spin-unrestricted, with scalar relativity (spin-free X2C), Gaussian nuclei, density fitting and no spin–orbit coupling. The basis is Dyall's uncontracted all-electron triple-zeta one, to which we added even-tempered diffuse functions, and d and f functions in its gaps. It has no counterpoise correction. Of the functionals, r²SCAN is the main one, and only ωB97M-V has a term for dispersion.", "search": "At each distance r²SCAN searched the spins and the numbers of filled σ, π, δ and φ orbitals, in the like double-zeta basis, with real orbitals and the symmetry C2v. It moved one electron at a time, tried the neighbouring distances' configurations and orbitals, and tried opposite spins on the two atoms. The other methods ranked up to twelve of its configurations within 2 eV of its lowest, in that basis. Its own lowest few and each of theirs were then run in the triple-zeta basis, where each method gives its lowest. They all start from r²SCAN's orbitals, so they can miss a state that it puts higher or lacks, as where Hartree–Fock would part the two spins further, or slide into another of the same symmetry. No solution's stability was tested, so one may be a saddle point, and too high. For each free atom, up to eight within 2 eV were run in every method. A d-block atom was also run from every high-spin filling of its s and d orbitals, and of their hybrids. Under about 100 eV, Hartree–Fock then made a like search of its own for the pair, and gives the lower of its two results. MP2 and CCSD(T) weren't run on that search's states.", "correlated_methods": "CCSD(T) is unrestricted MP2 in the triple-zeta basis, plus the difference between CCSD(T) and MP2 in the double-zeta one, without its highest empty orbitals. For the pair it's the lowest over the configurations that are lowest in r²SCAN, ωB97M-V or MP2. A run with an amplitude over 0.6 has broken down, and isn't counted, for the pair or for an atom. CCSD(T) also needs the same Hartree–Fock determinant in both bases. So under 100 eV it isn't given where a jump in the difference between their MP2 correlation energies suggests otherwise, as at about 0.2% of points. MP2 and CCSD(T) correlate the outer 31 of the 95 electrons, and are given only at distances where a gap still lies between those and the rest. In MP2 tests of four heavy pairs that freeze shallow shells, that raised the repulsion by up to 4% at 20 to 110 eV, and by up to 16% at a few eV.", "formulas": "ZBL, Kr–C and Molière aren't calculations of this pair. They're the general screened Coulomb formulas that simulators of sputtering and implantation use, with the last two on Firsov's screening length, as in SDTrimSP's manual (Mutzke et al., report IPP 2019-02).", "numerical_checks": "A sample of 89 pairs was searched again, about twice as widely. Atoms with open d shells are the hardest to search, and there is one such atom in 39 of those pairs, and two in 14. Of the sample's 1845 distances, the second search was over 0.05 eV lower at 5 (at worst by 0.08 eV, for Mg–La at 2.2 Å, or 4% of its energy of 2.11 eV), and the first at 4 (at worst by 0.12 eV, for Br–Zr at 2 Å, or 7.1% of its energy of -1.67 eV). At 24 test geometries of 12 pairs, a much finer grid, exact integrals on the same density, and dropping fewer nearly dependent functions each moved r²SCAN's repulsion by at most 0.004 eV, and at most 0.7%.", "lab_check": "This sort of pair hasn't been checked against measurements, which we have only for pairs of noble gases. Pairs of noble gases missed our check against 26 curves of 14 pairs, which were fitted to the scattering of fast beams between 1954 and 1974, and mostly come from one review (Leonas, Sov. Phys. Usp. 15, 266 (1973)). At the middles of those curves, from 0.4 to 78 eV, r²SCAN's closest approach is off by a mean 5.4% (the mark was 5%, the signed mean is +3.7% and the worst 13%), CCSD(T)'s by 5.4% and the ZBL formula's by 9.7%. In its changes between pairs, of a mean 0.61 Å, r²SCAN is off by 21% (the mark was a third), with the right sign in 219 of the 222 over 0.1 Å.", "doubts": ["All the methods lack spin–orbit coupling, which is strong in Bi. In rough tests of six pairs with W, Pt, Pb or Bi (smeared r²SCAN without spin, in the double-zeta basis), it raised the repulsion by 8 to 48% at 2 to 5 eV, and moved it by up to 5% near 35 eV, and by at most 0.6% over 200 eV. So the last few eV are probably too low, and the free atom's spin needn't be the real one's."], "free_atoms_in_r²SCAN": {"Mg": {"spin": 0, "highest_filled_level_eV": -4.82}, "Bi": {"spin": 3, "highest_filled_level_eV": -5.56}}, "energies_eV": [{"distance_Å": 0.25, "r²SCAN": 9417.9, "LDA": 9401.1, "PBE0": 9414.4, "ωB97M-V": 9417.8, "Hartree–Fock": 9428.6, "ZBL": 10054.1, "Kr–C": 9315.4, "Molière": 9437.8}, {"distance_Å": 0.3, "r²SCAN": 6065.4, "LDA": 6051.0, "PBE0": 6062.5, "ωB97M-V": 6065.3, "Hartree–Fock": 6074.4, "MP2": 6065.9, "ZBL": 6490.3, "Kr–C": 6004.6, "Molière": 6333.7}, {"distance_Å": 0.35, "r²SCAN": 4106.2, "LDA": 4093.4, "PBE0": 4103.7, "ωB97M-V": 4106.4, "Hartree–Fock": 4114.1, "MP2": 4107.1, "CCSD(T)": 4108.3, "ZBL": 4375.3, "Kr–C": 4033.5, "Molière": 4445.4}, {"distance_Å": 0.4, "r²SCAN": 2880.4, "LDA": 2869.1, "PBE0": 2878.2, "ωB97M-V": 2880.8, "Hartree–Fock": 2887.5, "MP2": 2881.7, "CCSD(T)": 2882.6, "ZBL": 3051.1, "Kr–C": 2796.8, "Molière": 3218.7}, {"distance_Å": 0.45, "r²SCAN": 2065.3, "LDA": 2055.5, "PBE0": 2063.4, "ωB97M-V": 2065.8, "Hartree–Fock": 2071.3, "MP2": 2066.5, "CCSD(T)": 2067.3, "ZBL": 2186.3, "Kr–C": 1989.6, "Molière": 2382.8}, {"distance_Å": 0.5, "r²SCAN": 1507.6, "LDA": 1499.2, "PBE0": 1506.1, "ωB97M-V": 1508.1, "Hartree–Fock": 1512.9, "MP2": 1508.7, "CCSD(T)": 1509.3, "ZBL": 1601.7, "Kr–C": 1445.7, "Molière": 1793.0}, {"distance_Å": 0.6, "r²SCAN": 851.0, "LDA": 844.5, "PBE0": 849.9, "ωB97M-V": 851.4, "Hartree–Fock": 855.6, "MP2": 851.8, "CCSD(T)": 852.2, "ZBL": 905.6, "Kr–C": 803.4, "Molière": 1051.0}, {"distance_Å": 0.7, "r²SCAN": 515.1, "LDA": 509.7, "PBE0": 514.3, "ωB97M-V": 515.6, "Hartree–Fock": 519.5, "MP2": 515.9, "CCSD(T)": 516.2, "ZBL": 539.6, "Kr–C": 470.6, "Molière": 635.9}, {"distance_Å": 0.8, "r²SCAN": 325.6, "LDA": 320.8, "PBE0": 325.0, "ωB97M-V": 326.1, "Hartree–Fock": 330.2, "MP2": 326.3, "CCSD(T)": 326.7, "ZBL": 334.2, "Kr–C": 286.6, "Molière": 393.3}, {"distance_Å": 0.9, "r²SCAN": 206.6, "LDA": 202.8, "PBE0": 206.3, "ωB97M-V": 207.0, "Hartree–Fock": 210.6, "MP2": 206.8, "CCSD(T)": 207.3, "ZBL": 213.4, "Kr–C": 179.6, "Molière": 247.2}, {"distance_Å": 1.0, "r²SCAN": 132.0, "LDA": 129.1, "PBE0": 131.8, "ωB97M-V": 132.3, "Hartree–Fock": 135.0, "MP2": 132.0, "CCSD(T)": 132.3, "ZBL": 139.6, "Kr–C": 115.1, "Molière": 157.4}, {"distance_Å": 1.1, "r²SCAN": 85.98, "LDA": 83.7, "PBE0": 85.95, "ωB97M-V": 86.29, "Hartree–Fock": 88.49, "MP2": 85.93, "CCSD(T)": 86.2, "ZBL": 93.35, "Kr–C": 74.91, "Molière": 101.2}, {"distance_Å": 1.2, "r²SCAN": 57.35, "LDA": 55.48, "PBE0": 57.4, "ωB97M-V": 57.65, "Hartree–Fock": 59.57, "MP2": 57.31, "CCSD(T)": 57.56, "ZBL": 63.6, "Kr–C": 49.39, "Molière": 65.61}, {"distance_Å": 1.3, "r²SCAN": 39.11, "LDA": 37.53, "PBE0": 39.22, "ωB97M-V": 39.41, "Hartree–Fock": 41.18, "MP2": 39.11, "CCSD(T)": 39.35, "ZBL": 44.08, "Kr–C": 32.89, "Molière": 42.84}, {"distance_Å": 1.4, "r²SCAN": 27.17, "LDA": 25.76, "PBE0": 27.3, "ωB97M-V": 27.43, "Hartree–Fock": 29.17, "MP2": 27.2, "CCSD(T)": 27.4, "ZBL": 31.03, "Kr–C": 22.07, "Molière": 28.13}, {"distance_Å": 1.5, "r²SCAN": 18.99, "LDA": 17.69, "PBE0": 19.09, "ωB97M-V": 19.22, "Hartree–Fock": 21.03, "MP2": 19.06, "CCSD(T)": 19.22, "ZBL": 22.16, "Kr–C": 14.91, "Molière": 18.57}, {"distance_Å": 1.6, "r²SCAN": 13.26, "LDA": 12.07, "PBE0": 13.36, "ωB97M-V": 13.49, "Hartree–Fock": 15.23, "MP2": 13.42, "CCSD(T)": 13.52, "ZBL": 16.04, "Kr–C": 10.12, "Molière": 12.32}, {"distance_Å": 1.8, "r²SCAN": 6.234, "LDA": 5.233, "PBE0": 6.325, "ωB97M-V": 6.47, "Hartree–Fock": 8.034, "MP2": 6.549, "CCSD(T)": 6.546, "ZBL": 8.695, "Kr–C": 4.728, "Molière": 5.477}, {"distance_Å": 2.0, "r²SCAN": 2.596, "LDA": 1.739, "PBE0": 2.676, "ωB97M-V": 2.834, "Hartree–Fock": 4.221, "MP2": 3.006, "CCSD(T)": 2.931, "ZBL": 4.904, "Kr–C": 2.238, "Molière": 2.466}, {"distance_Å": 2.2, "r²SCAN": 0.787, "LDA": 0.041, "PBE0": 0.86, "ωB97M-V": 1.029, "Hartree–Fock": 2.209, "MP2": 1.264, "CCSD(T)": 1.135, "ZBL": 2.854, "Kr–C": 1.071, "Molière": 1.122}, {"distance_Å": 2.4, "r²SCAN": -0.004, "LDA": -0.669, "PBE0": 0.066, "ωB97M-V": 0.24, "Hartree–Fock": 0.908, "MP2": 0.443, "CCSD(T)": 0.354, "ZBL": 1.702, "Kr–C": 0.516, "Molière": 0.514}, {"distance_Å": 2.6, "r²SCAN": -0.415, "LDA": -0.845, "PBE0": -0.317, "ωB97M-V": -0.07, "Hartree–Fock": 0.283, "MP2": -0.087, "CCSD(T)": -0.016, "ZBL": 1.034, "Kr–C": 0.251, "Molière": 0.238}], "closest_approach": {"about": "The turning point of a head-on collision with that energy in the centre-of-mass frame, by interpolating each method's energies.", "values": [{"energy_eV": 1, "distance_Å": {"r²SCAN": 2.166, "LDA": 2.069, "PBE0": 2.177, "ωB97M-V": 2.205, "Hartree–Fock": 2.38, "MP2": 2.253, "CCSD(T)": 2.225, "ZBL": 2.614, "Kr–C": 2.219, "Molière": 2.229}, "formulas'_errors_in_%_of_r²SCAN's_distance": {"ZBL": 20.7, "Kr–C": 2.4, "Molière": 2.9}, "of_the_methods_but_Hartree–Fock": {"spread_in_%_of_r²SCAN's_distance": 8.5, "against_ZBL": "all stop the atoms closer together"}}, {"energy_eV": 3, "distance_Å": {"r²SCAN": 1.97, "LDA": 1.911, "PBE0": 1.975, "ωB97M-V": 1.987, "Hartree–Fock": 2.11, "MP2": 2.0, "CCSD(T)": 1.995, "ZBL": 2.181, "Kr–C": 1.921, "Molière": 1.951}, "formulas'_errors_in_%_of_r²SCAN's_distance": {"ZBL": 10.7, "Kr–C": -2.5, "Molière": -1.0}, "of_the_methods_but_Hartree–Fock": {"spread_in_%_of_r²SCAN's_distance": 4.6, "against_ZBL": "all stop the atoms closer together"}}, {"energy_eV": 10, "distance_Å": {"r²SCAN": 1.677, "LDA": 1.647, "PBE0": 1.679, "ωB97M-V": 1.683, "Hartree–Fock": 1.731, "MP2": 1.683, "CCSD(T)": 1.684, "ZBL": 1.753, "Kr–C": 1.603, "Molière": 1.651}, "formulas'_errors_in_%_of_r²SCAN's_distance": {"ZBL": 4.6, "Kr–C": -4.4, "Molière": -1.5}, "of_the_methods_but_Hartree–Fock": {"spread_in_%_of_r²SCAN's_distance": 2.2, "against_ZBL": "all stop the atoms closer together"}}, {"energy_eV": 30, "distance_Å": {"r²SCAN": 1.372, "LDA": 1.359, "PBE0": 1.374, "ωB97M-V": 1.375, "Hartree–Fock": 1.392, "MP2": 1.373, "CCSD(T)": 1.375, "ZBL": 1.41, "Kr–C": 1.323, "Molière": 1.385}, "formulas'_errors_in_%_of_r²SCAN's_distance": {"ZBL": 2.7, "Kr–C": -3.6, "Molière": 0.9}, "of_the_methods_but_Hartree–Fock": {"spread_in_%_of_r²SCAN's_distance": 1.1, "against_ZBL": "all stop the atoms closer together"}}, {"energy_eV": 100, "distance_Å": {"r²SCAN": 1.064, "LDA": 1.058, "PBE0": 1.064, "ωB97M-V": 1.065, "Hartree–Fock": 1.07, "MP2": 1.064, "CCSD(T)": 1.065, "ZBL": 1.083, "Kr–C": 1.032, "Molière": 1.103}, "formulas'_errors_in_%_of_r²SCAN's_distance": {"ZBL": 1.7, "Kr–C": -3.0, "Molière": 3.6}, "of_the_methods_but_Hartree–Fock": {"spread_in_%_of_r²SCAN's_distance": 0.6, "against_ZBL": "all stop the atoms closer together"}}, {"energy_eV": 300, "distance_Å": {"r²SCAN": 0.818, "LDA": 0.815, "PBE0": 0.818, "ωB97M-V": 0.818, "Hartree–Fock": 0.821, "MP2": 0.818, "CCSD(T)": 0.819, "ZBL": 0.824, "Kr–C": 0.79, "Molière": 0.858}, "formulas'_errors_in_%_of_r²SCAN's_distance": {"ZBL": 0.7, "Kr–C": -3.4, "Molière": 4.9}, "of_the_methods_but_Hartree–Fock": {"spread_in_%_of_r²SCAN's_distance": 0.5, "against_ZBL": "all stop the atoms closer together"}}, {"energy_eV": 1000, "distance_Å": {"r²SCAN": 0.57, "LDA": 0.569, "PBE0": 0.57, "ωB97M-V": 0.57, "Hartree–Fock": 0.571, "MP2": 0.571, "CCSD(T)": 0.571, "ZBL": 0.582, "Kr–C": 0.562, "Molière": 0.61}, "formulas'_errors_in_%_of_r²SCAN's_distance": {"ZBL": 2.0, "Kr–C": -1.5, "Molière": 6.9}, "of_the_methods_but_Hartree–Fock": {"spread_in_%_of_r²SCAN's_distance": 0.3, "against_ZBL": "all stop the atoms closer together"}}, {"energy_eV": 3000, "distance_Å": {"r²SCAN": 0.3941, "LDA": 0.3935, "PBE0": 0.394, "ωB97M-V": 0.3941, "Hartree–Fock": 0.3944, "MP2": 0.3941, "CCSD(T)": 0.3942, "ZBL": 0.4024, "Kr–C": 0.3901, "Molière": 0.4114}, "formulas'_errors_in_%_of_r²SCAN's_distance": {"ZBL": 2.1, "Kr–C": -1.0, "Molière": 4.4}, "of_the_methods_but_Hartree–Fock": {"spread_in_%_of_r²SCAN's_distance": 0.2, "against_ZBL": "all stop the atoms closer together"}}]}, "momentum_transfer_cross_section": {"about": "The classical scattering integral of 1 − cos θ over the impact area, at that energy in the centre-of-mass frame, by our own quadrature. A calculated curve counts only where it's positive, so the pair's attraction is left out. The nuclear stopping is the energy that the moving atom loses to one at rest, integrated over the impact area, and so is that area times half its loss in a head-on collision. It's for the elements' mean masses, and leaves out electronic stopping.", "values": [{"energy_eV": 100, "area_Å²": {"r²SCAN": 4.17, "LDA": 4.12, "PBE0": 4.17, "ωB97M-V": 4.18, "Hartree–Fock": 4.22, "MP2": 4.16, "CCSD(T)": 4.17, "ZBL": 4.32, "Kr–C": 3.91, "Molière": 4.39}, "formulas'_errors_in_%_of_r²SCAN's_area": {"ZBL": 3.6, "Kr–C": -6.3, "Molière": 5.3}, "nuclear_stopping": {"Mg on Bi": {"energy_in_the_laboratory_eV": 112, "eV_Å²": {"r²SCAN": 86.9, "ZBL": 90.1}}, "Bi on Mg": {"energy_in_the_laboratory_eV": 960, "eV_Å²": {"r²SCAN": 747.0, "ZBL": 775.0}}}}, {"energy_eV": 300, "area_Å²": {"r²SCAN": 2.53, "LDA": 2.51, "PBE0": 2.53, "ωB97M-V": 2.53, "Hartree–Fock": 2.55, "MP2": 2.53, "CCSD(T)": 2.53, "ZBL": 2.57, "Kr–C": 2.37, "Molière": 2.76}, "formulas'_errors_in_%_of_r²SCAN's_area": {"ZBL": 1.7, "Kr–C": -6.4, "Molière": 9.0}, "nuclear_stopping": {"Mg on Bi": {"energy_in_the_laboratory_eV": 335, "eV_Å²": {"r²SCAN": 158.0, "ZBL": 161.0}}, "Bi on Mg": {"energy_in_the_laboratory_eV": 2879, "eV_Å²": {"r²SCAN": 1360.0, "ZBL": 1380.0}}}}, {"energy_eV": 1000, "area_Å²": {"r²SCAN": 1.3, "LDA": 1.29, "PBE0": 1.3, "ωB97M-V": 1.3, "Hartree–Fock": 1.31, "MP2": 1.3, "CCSD(T)": 1.3, "ZBL": 1.34, "Kr–C": 1.24, "Molière": 1.47}, "formulas'_errors_in_%_of_r²SCAN's_area": {"ZBL": 2.8, "Kr–C": -4.5, "Molière": 13.3}, "nuclear_stopping": {"Mg on Bi": {"energy_in_the_laboratory_eV": 1116, "eV_Å²": {"r²SCAN": 271.0, "ZBL": 279.0}}, "Bi on Mg": {"energy_in_the_laboratory_eV": 9598, "eV_Å²": {"r²SCAN": 2330.0, "ZBL": 2400.0}}}}, {"energy_eV": 3000, "area_Å²": {"r²SCAN": 0.645, "LDA": 0.642, "PBE0": 0.644, "ωB97M-V": 0.645, "Hartree–Fock": 0.646, "MP2": 0.645, "CCSD(T)": 0.645, "ZBL": 0.67, "Kr–C": 0.628, "Molière": 0.723}, "formulas'_errors_in_%_of_r²SCAN's_area": {"ZBL": 4.0, "Kr–C": -2.6, "Molière": 12.2}, "nuclear_stopping": {"Mg on Bi": {"energy_in_the_laboratory_eV": 3349, "eV_Å²": {"r²SCAN": 403.0, "ZBL": 419.0}}, "Bi on Mg": {"energy_in_the_laboratory_eV": 28795, "eV_Å²": {"r²SCAN": 3460.0, "ZBL": 3600.0}}}}]}, "electronic_states": {"about": "In r²SCAN. The screening is the energy as a share of the bare nuclei's repulsion. The spin is the excess of electrons with one spin over those with the other, or 2S. Where S² is well over S(S + 1), the determinant mixes several spin states, and its spin needn't be the true ground state's. Other methods' spins are given where their lowest configuration's differs. A dipole is positive if the second atom's end is. The next configuration's energy is over the lowest's, and is given only where one that was run lies within 1 eV. It has to differ in its numbers of σ, π, δ or φ electrons, or of doubly filled orbitals.", "values": [{"distance_Å": 0.25, "screening": 0.164, "electrons": "35 σ, 40 π, 16 δ, 4 φ", "spin": 1, "S²": 0.75, "highest_filled_level_eV": -3.46, "dipole_D": 0.3, "starts_tried": 7}, {"distance_Å": 0.3, "screening": 0.127, "electrons": "35 σ, 40 π, 16 δ, 4 φ", "spin": 1, "S²": 0.75, "highest_filled_level_eV": -2.9, "dipole_D": 1.73, "starts_tried": 8}, {"distance_Å": 0.35, "screening": 0.1, "electrons": "35 σ, 40 π, 16 δ, 4 φ", "spin": 1, "S²": 0.75, "highest_filled_level_eV": -2.36, "dipole_D": 2.7, "starts_tried": 8}, {"distance_Å": 0.4, "screening": 0.0803, "electrons": "35 σ, 40 π, 16 δ, 4 φ", "spin": 1, "S²": 0.75, "highest_filled_level_eV": -2.18, "dipole_D": 1.68, "next_configuration_eV": 0.83, "starts_tried": 8}, {"distance_Å": 0.45, "screening": 0.0648, "electrons": "35 σ, 40 π, 16 δ, 4 φ", "spin": 1, "S²": 0.75, "highest_filled_level_eV": -2.14, "dipole_D": -0.62, "next_configuration_eV": 0.54, "starts_tried": 8}, {"distance_Å": 0.5, "screening": 0.0526, "electrons": "35 σ, 40 π, 16 δ, 4 φ", "spin": 1, "S²": 0.75, "highest_filled_level_eV": -2.14, "dipole_D": -1.29, "next_configuration_eV": 0.49, "starts_tried": 8}, {"distance_Å": 0.6, "screening": 0.0356, "electrons": "35 σ, 40 π, 16 δ, 4 φ", "spin": 1, "S²": 0.76, "highest_filled_level_eV": -2.56, "dipole_D": 0.65, "starts_tried": 8}, {"distance_Å": 0.7, "screening": 0.0251, "electrons": "35 σ, 40 π, 16 δ, 4 φ", "spin": 1, "S²": 0.76, "highest_filled_level_eV": -3.69, "dipole_D": 1.46, "starts_tried": 6}, {"distance_Å": 0.8, "screening": 0.0182, "electrons": "35 σ, 40 π, 16 δ, 4 φ", "spin": 1, "S²": 0.76, "highest_filled_level_eV": -6.21, "dipole_D": -0.75, "starts_tried": 6}, {"distance_Å": 0.9, "screening": 0.013, "electrons": "35 σ, 40 π, 16 δ, 4 φ", "spin": 1, "S²": 0.76, "highest_filled_level_eV": -6.49, "dipole_D": -0.82, "starts_tried": 6}, {"distance_Å": 1.0, "screening": 0.0092, "electrons": "35 σ, 40 π, 16 δ, 4 φ", "spin": 1, "S²": 0.76, "highest_filled_level_eV": -6.3, "dipole_D": -0.75, "next_configuration_eV": 0.95, "starts_tried": 6}, {"distance_Å": 1.1, "screening": 0.00659, "electrons": "35 σ, 40 π, 16 δ, 4 φ", "spin": 1, "S²": 0.76, "highest_filled_level_eV": -5.93, "dipole_D": -1.03, "next_configuration_eV": 0.59, "starts_tried": 6}, {"distance_Å": 1.2, "screening": 0.0048, "electrons": "35 σ, 40 π, 16 δ, 4 φ", "spin": 1, "S²": 0.77, "highest_filled_level_eV": -5.7, "dipole_D": -1.33, "next_configuration_eV": 0.37, "starts_tried": 6}, {"distance_Å": 1.3, "screening": 0.00354, "electrons": "35 σ, 40 π, 16 δ, 4 φ", "spin": 1, "S²": 0.77, "highest_filled_level_eV": -5.51, "dipole_D": -1.64, "next_configuration_eV": 0.21, "starts_tried": 7}, {"distance_Å": 1.4, "screening": 0.00265, "electrons": "35 σ, 40 π, 16 δ, 4 φ", "spin": 1, "S²": 0.77, "highest_filled_level_eV": -5.34, "dipole_D": -1.95, "next_configuration_eV": 0.04, "starts_tried": 10}, {"distance_Å": 1.5, "screening": 0.00199, "electrons": "36 σ, 39 π, 16 δ, 4 φ", "spin": 1, "S²": 0.77, "highest_filled_level_eV": -5.37, "dipole_D": -1.31, "next_configuration_eV": 0.15, "starts_tried": 11}, {"distance_Å": 1.6, "screening": 0.00148, "electrons": "36 σ, 39 π, 16 δ, 4 φ", "spin": 1, "S²": 0.77, "highest_filled_level_eV": -5.19, "dipole_D": -1.75, "next_configuration_eV": 0.37, "starts_tried": 11}, {"distance_Å": 1.8, "screening": 0.000782, "electrons": "36 σ, 39 π, 16 δ, 4 φ", "spin": 1, "S²": 0.78, "highest_filled_level_eV": -4.82, "dipole_D": -2.61, "next_configuration_eV": 0.87, "starts_tried": 12}, {"distance_Å": 2.0, "screening": 0.000362, "electrons": "36 σ, 39 π, 16 δ, 4 φ", "spin": 1, "S²": 0.79, "highest_filled_level_eV": -4.5, "dipole_D": -3.31, "starts_tried": 13}, {"distance_Å": 2.2, "screening": 0.000121, "electrons": "36 σ, 39 π, 16 δ, 4 φ", "spin": 1, "S²": 0.81, "highest_filled_level_eV": -4.24, "dipole_D": -3.79, "spin_in_other_methods": {"Hartree–Fock": 3}, "next_configuration_eV": 0.6, "starts_tried": 14}, {"distance_Å": 2.4, "screening": -6.18e-07, "electrons": "36 σ, 39 π, 16 δ, 4 φ", "spin": 1, "S²": 0.83, "highest_filled_level_eV": -4.04, "dipole_D": -4.1, "spin_in_other_methods": {"Hartree–Fock": 3, "MP2": 3}, "next_configuration_eV": 0.17, "starts_tried": 15}, {"distance_Å": 2.6, "screening": -7.52e-05, "electrons": "37 σ, 38 π, 16 δ, 4 φ", "spin": 3, "S²": 3.76, "highest_filled_level_eV": -4.01, "dipole_D": -0.52, "spin_in_other_methods": {"LDA": 1}, "next_configuration_eV": 0.18, "starts_tried": 14}]}, "convergence_with_the_basis": [{"distance_Å": 0.4, "r²SCAN_eV": {"double_zeta": 2910.3, "triple_zeta": 2880.4, "quadruple_zeta": 2877.2}, "triple_over_quadruple_in_%": 0.1}, {"distance_Å": 0.8, "r²SCAN_eV": {"double_zeta": 329.4, "triple_zeta": 325.6, "quadruple_zeta": 324.9}, "triple_over_quadruple_in_%": 0.2}, {"distance_Å": 1.4, "r²SCAN_eV": {"double_zeta": 27.48, "triple_zeta": 27.17, "quadruple_zeta": 27.1}, "triple_over_quadruple_in_%": 0.2}, {"distance_Å": 2.0, "r²SCAN_eV": {"double_zeta": 2.634, "triple_zeta": 2.596, "quadruple_zeta": 2.575}, "triple_over_quadruple_in_%": 0.8}], "against_VASP": {"about": "How close VASP's PAW files can come. These are other runs than those above: r²SCAN without spin and with Fermi smearing of 0.3 eV, for the pair and its atoms, so that both codes treat spin and occupations alike. The values are free energies. VASP had its PBE-made files, a cubic box of 11 Å and the stated cutoff. Its error is against PySCF with all electrons, and includes those of its frozen cores, its overlapping spheres, its cutoff and its box, and that of PySCF's basis. The box's reached 3.5% in tests with Cs, at 3 eV. VASP's error is given as a percentage only where the all-electron repulsion is over 3 eV. A null is a run that didn't converge or finish, as VASP's may not where its spheres overlap far.", "values": [{"distance_Å": 0.9, "all_electrons_eV": 205.9, "VASP_eV": {"Mg and Bi at 400 eV": 55.27, "Mg_pv and Bi_d at 500 eV": 136.9, "Mg_sv_GW and Bi_sv_GW at 900 eV": 214.3}, "error_in_%": {"Mg and Bi at 400 eV": -73.2, "Mg_pv and Bi_d at 500 eV": -33.5, "Mg_sv_GW and Bi_sv_GW at 900 eV": 4.1}}, {"distance_Å": 1.0, "all_electrons_eV": 131.2, "VASP_eV": {"Mg and Bi at 400 eV": 45.52, "Mg_pv and Bi_d at 500 eV": 87.86, "Mg_sv_GW and Bi_sv_GW at 900 eV": 134.0}, "error_in_%": {"Mg and Bi at 400 eV": -65.3, "Mg_pv and Bi_d at 500 eV": -33.0, "Mg_sv_GW and Bi_sv_GW at 900 eV": 2.1}}, {"distance_Å": 1.1, "all_electrons_eV": 85.08, "VASP_eV": {"Mg and Bi at 400 eV": 37.35, "Mg_pv and Bi_d at 500 eV": 60.07, "Mg_sv_GW and Bi_sv_GW at 900 eV": 87.15}, "error_in_%": {"Mg and Bi at 400 eV": -56.1, "Mg_pv and Bi_d at 500 eV": -29.4, "Mg_sv_GW and Bi_sv_GW at 900 eV": 2.4}}, {"distance_Å": 1.2, "all_electrons_eV": 56.35, "VASP_eV": {"Mg and Bi at 400 eV": 30.31, "Mg_pv and Bi_d at 500 eV": 43.72, "Mg_sv_GW and Bi_sv_GW at 900 eV": 58.05}, "error_in_%": {"Mg and Bi at 400 eV": -46.2, "Mg_pv and Bi_d at 500 eV": -22.4, "Mg_sv_GW and Bi_sv_GW at 900 eV": 3.0}}, {"distance_Å": 1.3, "all_electrons_eV": 38.03, "VASP_eV": {"Mg and Bi at 400 eV": 24.16, "Mg_pv and Bi_d at 500 eV": 33.01, "Mg_sv_GW and Bi_sv_GW at 900 eV": 39.03}, "error_in_%": {"Mg and Bi at 400 eV": -36.5, "Mg_pv and Bi_d at 500 eV": -13.2, "Mg_sv_GW and Bi_sv_GW at 900 eV": 2.6}}, {"distance_Å": 1.4, "all_electrons_eV": 25.99, "VASP_eV": {"Mg and Bi at 400 eV": 18.81, "Mg_pv and Bi_d at 500 eV": 24.94, "Mg_sv_GW and Bi_sv_GW at 900 eV": 26.44}, "error_in_%": {"Mg and Bi at 400 eV": -27.7, "Mg_pv and Bi_d at 500 eV": -4.1, "Mg_sv_GW and Bi_sv_GW at 900 eV": 1.7}}, {"distance_Å": 1.5, "all_electrons_eV": 17.84, "VASP_eV": {"Mg and Bi at 400 eV": 14.22, "Mg_pv and Bi_d at 500 eV": 18.3, "Mg_sv_GW and Bi_sv_GW at 900 eV": 18.07}, "error_in_%": {"Mg and Bi at 400 eV": -20.3, "Mg_pv and Bi_d at 500 eV": 2.6, "Mg_sv_GW and Bi_sv_GW at 900 eV": 1.3}}, {"distance_Å": 1.6, "all_electrons_eV": 12.16, "VASP_eV": {"Mg and Bi at 400 eV": 10.39, "Mg_pv and Bi_d at 500 eV": 12.85, "Mg_sv_GW and Bi_sv_GW at 900 eV": 12.31}, "error_in_%": {"Mg and Bi at 400 eV": -14.5, "Mg_pv and Bi_d at 500 eV": 5.7, "Mg_sv_GW and Bi_sv_GW at 900 eV": 1.3}}, {"distance_Å": 1.8, "all_electrons_eV": 5.19, "VASP_eV": {"Mg and Bi at 400 eV": 4.82, "Mg_pv and Bi_d at 500 eV": 5.447, "Mg_sv_GW and Bi_sv_GW at 900 eV": 5.258}, "error_in_%": {"Mg and Bi at 400 eV": -7.1, "Mg_pv and Bi_d at 500 eV": 4.9, "Mg_sv_GW and Bi_sv_GW at 900 eV": 1.3}}, {"distance_Å": 2.0, "all_electrons_eV": 1.564, "VASP_eV": {"Mg and Bi at 400 eV": 1.525, "Mg_pv and Bi_d at 500 eV": 1.638, "Mg_sv_GW and Bi_sv_GW at 900 eV": 1.599}}, {"distance_Å": 2.2, "all_electrons_eV": -0.256, "VASP_eV": {"Mg and Bi at 400 eV": -0.219, "Mg_pv and Bi_d at 500 eV": -0.219, "Mg_sv_GW and Bi_sv_GW at 900 eV": -0.23}}]}, "notes_on_the_results": {"doubts": ["CCSD(T) gave no result at 0.3 Å, as it or its Hartree–Fock run didn't converge, or its frozen orbitals had no gap above them in the smaller basis."]}, "run_times": ["a free atom's levels in PySCF, in r²SCAN and then Hartree–Fock, to choose its frozen core, 2 runs (1 atoms): 2 to 11 s each on 16 vCPUs (AMD EPYC, Intel Xeon).", "all-electron runs of a free atom in PySCF: a search of its configurations in r²SCAN, and then LDA, PBE0, ωB97M-V, Hartree–Fock, MP2 and CCSD(T), 2 runs (1 atoms): 10 to 87 s each on 16 vCPUs (AMD EPYC).", "all-electron runs of the pair at each distance in PySCF: a search of its configurations in r²SCAN, and then LDA, PBE0, ωB97M-V, Hartree–Fock, MP2 and CCSD(T) (2 atoms): 4,687 s on 32 vCPUs (AMD EPYC).", "a search of the pair's configurations, in all-electron Hartree–Fock in PySCF (2 atoms): 1,882 s on 16 vCPUs (AMD EPYC).", "all-electron r²SCAN single points without spin in PySCF, of the pair and its atoms (2 atoms): 129 s on 16 vCPUs (Intel Xeon)."]}